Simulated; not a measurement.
{"property": "how strain changes a hop's barrier", "host": "α-Al2O3", "formula": "Al2O3", "defect": "an interstitial Ni", "symbol": "Ni_i", "method": "Plane-wave PAW DFT, in a supercell of 190 sites with one k-point away from Γ, Gaussian smearing of 0.01 eV and no symmetry, at 0 K and without vibrations, dispersion or spin–orbit coupling. The starts are the lowest form and the highest saddle of the lowest path for long-range travel that a search with elastic bands had found in r²SCAN, without strain and with an older build. r²SCAN relaxed the atoms to 0.005 eV/Å without strain, and to 0.01 at each strain of the series. The saddle, to twice those forces, came from a minimum-mode search that tested its curvature and order once but not its ends, and was mostly followed by relaxations across that mode and our own Newton steps along it. HSE06 and PBEsol each moved the atoms again, without strain. Each method has its own lattice and elastic constants, and its cutoff's middle is 570 eV in r²SCAN, 510 eV in HSE06 and 510 eV in PBEsol. Each relaxed cell was searched for lower electronic states. A strained one starts from the unstrained structure and magnetic order, so another form may come lower under strain. Dipoles come from the stress less the perfect supercell's, averaged over the defect's own symmetry.", "known_error": "This kind missed its check against measurements. The main methods missed five measured migration volumes, all small, by 93% of their mean size on average. Only one was in a host with a gap, germanium, where r²SCAN has the right sign but over twice the size. No saddle's anisotropy was checked. A migration volume can depend on the supercell's size, mostly in oxides and Ge. In r²SCAN a larger supercell changed 13 of 77 migration volumes by over 10% and 0.5 Å³, with a median of 19% among those. Ten of them were among the 32 in oxides, and two among the five in Ge.", "definitions": "Strain and stress are positive in tension. The conventional cell's a lies along x and its b in the plane of x and y, and tensors are listed as xx, yy, zz, yz, xz and xy. The elastic dipole is minus the formation energy's slope in the strain, with the atoms' chemical potentials fixed. The relaxation volume is that energy's slope in the pressure, where 1 Å³ is 6.24 meV/GPa. It's the crystal's change of volume at a fixed number of sites. An atom's listed neighbours are only its nearest, and may leave out bonds that are over about a tenth longer. The barrier is the saddle's energy over the lowest form's, which needn't lie beside it, and leaves out the defect's formation. The migration dipole is the saddle's less the mean over the lowest form's orientations, and a positive migration volume means that pressure raises the barrier. Under biaxial strain the crystal is a film on the named plane with a free face, and under uniaxial stress a bar along the named direction with free sides, both by linear elasticity. Slopes are for the printed orientation under each equivalent plane or direction. The series takes at each sign the one that lowers the energy most, as if the defect could turn, and does so for the form and the saddle separately, so it gives the easiest copy of this hop, which needn't be enough for long-range travel. The barrier's slopes hold only while a strain splits the lowest form's orientations by less than kT.", "notes": ["This charge needn't be the stable one at a given Fermi level."], "host_crystal": {"space_group": "R-3c", "a_b_c_Å": {"r²SCAN": [4.759, 4.759, 12.996], "HSE06": [4.753, 4.753, 12.98], "PBEsol": [4.774, 4.774, 13.014]}, "volume_per_atom_Å3": {"r²SCAN": 8.5, "HSE06": 8.46, "PBEsol": 8.56}, "bulk_modulus_GPa": {"r²SCAN": 255, "HSE06": 258, "PBEsol": 242}, "elastic_constants_in_r²SCAN_GPa": {"C11": 499, "C12": 162, "C13": 119, "C14": 22, "C24": -22, "C33": 503, "C44": 150, "C56": 22, "C66": 168}, "band_gap_eV": {"r²SCAN": 7.15, "HSE06": 8.17, "PBEsol": 6.04}, "gap_under_pressure_meV_per_GPa": {"r²SCAN": 49.6, "HSE06": 51.3, "PBEsol": 49.4}}, "lowest_form": {"charge": 0, "net_spin_μB": 0, "structure_in_r²SCAN": {"point_group_within_0.1_Å": "1", "in_words": "One Ni lies between the sites, with 2 O at 1.82 to 1.83 Å, 3 Al at 2.14 to 2.28 Å and 2 Al at 2.47 to 2.51 Å. One O has 1 Ni at 1.83 Å and 3 Al at 1.84 to 1.91 Å, and lies 0.47 Å from a site of O, which in the perfect crystal has 4 neighbours at a mean 1.91 Å.", "nearest_atoms_Å": ["O 0.52 -0.29 0.69", "Ni -0.52 0.29 -0.69", "O -0.44 1.48 -2.07", "Al 1.20 -1.53 -0.49", "Al 1.16 1.23 1.65", "Al -1.27 -0.18 1.35", "Al 1.31 1.32 -1.11", "Al -1.25 -0.15 -2.82", "Al -1.19 2.65 -0.51"]}, "Bader_charges_and_volumes_in_r²SCAN": "Ni -0.16 e and 10.5 Å³; O -1.60 e and 10.5 Å³; the perfect host's Al +2.60 e and 3.1 Å³; the perfect host's O -1.73 e and 12.1 Å³", "elastic_dipole_eV": {"r²SCAN": [19.0, 17.8, 23.1, -2.5, -1.5, 0.7], "HSE06": [18.0, 17.0, 22.3, -2.8, -1.0, 0.5], "PBEsol": [17.9, 16.5, 21.4, -2.1, -1.6, 1.1]}, "relaxation_volume_Å3": {"r²SCAN": 12.6, "HSE06": 11.9, "PBEsol": 12.4}}, "saddle": {"charge": 0, "net_spin_μB": 0, "structure_in_r²SCAN": {"point_group_within_0.1_Å": "1", "in_words": "One Ni lies between the sites, with 2 O at 1.81 to 1.85 Å, 4 Al at 2.05 to 2.20 Å and 2 O at 2.06 to 2.10 Å. One O has 2 Al at 1.75 to 1.86 Å and 1 Ni at 1.81 Å, and lies 0.58 Å from a site of O, which in the perfect crystal has 4 neighbours at a mean 1.91 Å. The host's other largest moves are O by 0.39 Å and Al by 0.35 Å.", "nearest_atoms_Å": ["Ni 0.32 -0.79 0.31", "O -0.32 0.79 -0.31", "Al -1.04 1.90 0.84", "O -0.18 -2.56 0.15", "Al 1.40 0.60 -1.00", "Al -1.26 -0.96 1.61", "O 2.34 -1.00 0.00", "O 0.56 -1.08 2.37", "Al -1.07 -0.87 -1.39", "Al 1.46 -2.56 0.93"]}, "Bader_charges_and_volumes_in_r²SCAN": "Ni -0.29 e and 10.9 Å³; O -1.56 e and 10.7 Å³", "elastic_dipole_eV": {"r²SCAN": [22.8, 34.0, 26.4, -5.2, -4.5, -2.8], "HSE06": [22.8, 33.5, 26.1, -6.3, -3.7, -2.3], "PBEsol": [22.0, 31.5, 25.1, -5.6, -3.6, -2.3]}, "relaxation_volume_Å3": {"r²SCAN": 17.4, "HSE06": 17.0, "PBEsol": 17.3}}, "hop": {"largest_moves_between_its_ends": "Ni by (0.5, 1.0, 1.0) Å", "barrier_eV": {"r²SCAN": 1.48, "HSE06": 1.54, "PBEsol": 1.49}, "migration_dipole_eV": {"r²SCAN": [4.4, 15.6, 3.4, -5.2, -4.5, -2.8], "HSE06": [5.3, 15.9, 3.8, -6.3, -3.7, -2.3], "PBEsol": [4.8, 14.2, 3.8, -5.6, -3.6, -2.3]}, "migration_volume_Å3": {"r²SCAN": 4.8, "HSE06": 5.1, "PBEsol": 4.9}, "slopes_of_the_barrier": {"meV_per_%_of_biaxial_strain": {"(0 0 1)": {"r²SCAN": -184, "HSE06": -194, "PBEsol": -171}}, "meV_per_%_of_strain_under_uniaxial_stress": {"[1 0 0]": {"r²SCAN": -3, "HSE06": -11, "PBEsol": -9}, "[0 1 0]": {"r²SCAN": -120, "HSE06": -117, "PBEsol": -106}, "[1 1 0]": {"r²SCAN": -72, "HSE06": -77, "PBEsol": -66}}}, "classical_rates_with_an_assumed_prefactor_of_1e13_per_s": {"at_400_°C": {"log10_of_hops_per_s": {"r²SCAN": 1.9, "HSE06": 1.5, "PBEsol": 1.8}, "factor_at_1_GPa_of_pressure": {"r²SCAN": 0.6, "HSE06": 0.58, "PBEsol": 0.59}, "range_of_the_methods_in_decades": 0.4}, "at_1000_°C": {"log10_of_hops_per_s": {"r²SCAN": 7.1, "HSE06": 6.9, "PBEsol": 7.1}, "factor_at_1_GPa_of_pressure": {"r²SCAN": 0.76, "HSE06": 0.75, "PBEsol": 0.75}, "range_of_the_methods_in_decades": 0.2}}}, "agreement_of_the_methods": "Each of the defect's volumes and slopes has 3 methods. Of the 7 that aren't close to zero, they agree on every sign, and their range is a median 11% of the largest size.", "series_in_r²SCAN": {"hydrostatic_pressure": {"volume_change_%": [-1.5, 0.0, 1.5], "pressure_GPa": [3.96, 0.0, -3.71], "lowest_form": {"change_in_formation_energy_meV": [303, 0, -299], "mean_distance_from_Ni_to_its_2_nearest_O_Å": [1.828, 1.825, 1.823]}, "saddle": {"change_in_formation_energy_meV": [424, 0, -408], "mean_distance_from_Ni_to_its_2_nearest_O_Å": [1.814, 1.829, 1.841]}, "barrier_eV": [1.605, 1.484, 1.375]}, "biaxial_strain_on_(0 0 1)": {"strain_%": [-2.0, -1.0, 0.0, 1.0, 2.0], "stress_GPa": [-12.97, -6.27, 0.0, 5.85, 11.31], "volume_change_per_unit_strain": 1.53, "lowest_form": {"change_in_formation_energy_meV": [487, 251, 0, -267, -552], "mean_distance_from_Ni_to_its_2_nearest_O_Å": [1.832, 1.829, 1.825, 1.822, 1.821]}, "saddle": {"change_in_formation_energy_meV": [910, 449, 0, -438, -868], "mean_distance_from_Ni_to_its_2_nearest_O_Å": [1.798, 1.812, 1.829, 1.845, 1.862]}, "barrier_eV": [1.907, 1.682, 1.484, 1.313, 1.167]}, "uniaxial_stress_along_[1 0 0]_unless_another_is_named": {"strain_%": [-1.0, 0.0, 1.0], "stress_GPa": [-4.31, 0.0, 4.23], "volume_change_per_unit_strain": 0.54, "lowest_form": {"direction": ["[0 1 0]", null, "[1 0 0]"], "change_in_formation_energy_meV": [70, 0, -107], "mean_distance_from_Ni_to_its_2_nearest_O_Å": [1.823, 1.825, 1.823]}, "saddle": {"direction": ["[1 0 0]", null, "[0 1 0]"], "change_in_formation_energy_meV": [94, 0, -223], "mean_distance_from_Ni_to_its_2_nearest_O_Å": [1.822, 1.829, 1.831]}, "barrier_eV": [1.508, 1.484, 1.369]}}, "run_times": ["r²SCAN relaxation and search for lower states of the perfect supercell, in the DFT code (190 atoms): 118 s on 8 vCPUs (AMD EPYC).", "r²SCAN relaxation and search for lower states, in the DFT code (191 atoms): 712 s on 8 vCPUs (Intel Xeon).", "r²SCAN relaxations and searches for lower states under strain of the perfect supercell, in the DFT code, 4 runs (190 atoms): 194 to 291 s each on 8 vCPUs (AMD EPYC).", "r²SCAN relaxations and searches for lower states under strain, in the DFT code (191 atoms): 6,748 s on 8 vCPUs (Intel Xeon).", "r²SCAN saddle search and search for lower states, in the DFT code (191 atoms): 759 s on 8 vCPUs (AMD EPYC).", "r²SCAN saddle searches and searches for lower states under strain, in the DFT code (191 atoms): 1,700 s on 8 vCPUs (AMD EPYC).", "HSE06 relaxation and search for lower states of the perfect supercell, in the DFT code (190 atoms): 35 s on one H200.", "HSE06 relaxation and search for lower states, in the DFT code (191 atoms): 30 s on one H100.", "HSE06 saddle search and search for lower states, in the DFT code (191 atoms): 38 s on one H100.", "PBEsol relaxation and search for lower states of the perfect supercell, in the DFT code (190 atoms): 55 s on 8 vCPUs (AMD EPYC).", "PBEsol relaxation and search for lower states, in the DFT code (191 atoms): 121 s on 8 vCPUs (AMD EPYC).", "PBEsol saddle search and search for lower states, in the DFT code (191 atoms): 613 s on 8 vCPUs (Intel Xeon)."]}